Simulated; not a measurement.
{"conductor": "Ni (fcc)", "space_group": "Fm-3m (225)", "shape": "a free-standing (111) film", "atoms_in_the_bare_cut's_repeat": "Ni11", "nominal_thickness_nm_at_PBEsol's_lattice": 2.2, "series": ["The (111) films of Ni (fcc)"], "about": "The ballistic conductance counts the channels that are open along the current, with the atoms at rest. It's the most that this perfect periodic structure could pass, with ideal contacts, and isn't a resistivity: a real line conducts far less once it's longer than a mean free path, and roughness can scatter its surface's states most.", "method": "Plane-wave PAW DFT in VASP, in PBEsol, r²SCAN and RPBE, at 450 eV, with the datasets Ni, about 15 Å of vacuum and no dipole correction. The structure is PBEsol's, and in r²SCAN and RPBE it's scaled evenly to that method's own bulk volume, without being relaxed again. The self-consistent run, which gives the work function, has a Gaussian smearing of 0.06 eV, and k-points that span 60 Å or more. In its fixed potential we took the bands and their slopes at 980 k-points in PBEsol, on a mesh that is 2 times as fine near the Fermi level. Our own script then continued each level linearly across its cell of that mesh, found the chemical potential at 300 K, and averaged the number of open channels over the electrons' energies. The bulk's values are calculated likewise, along the same direction. The nominal thickness is that of a layer that holds the conductor's atoms at the bulk's mean volume for an atom. The excess energy is at 0 K, over as much of the bulk crystal as its atoms make. 1 fΩ m² is 10⁻¹⁵ Ω m², and one quantum is 77.5 µS.", "structure_found_by": "It's a flat cut through the crystal. It keeps PBEsol's bulk lattice along its plane, in the shortest repeat. PBEsol relaxed all its atoms, both as cut and from a shaken start with no symmetry. The shaken one ended no lower, to within 5 meV, so PBEsol then relaxed the other. Longer repeats and other packings weren't searched, so it needn't be the lowest form, and a real film might reconstruct or break up. PBEsol's relaxation has 0.1 eV of smearing, and k-points that span 40 Å or more. With those it also tried a start with parallel moments and one with mixed signs. As in the bulk, it was relaxed with moments, and the lowest state was kept. The other methods start from its moments. Each method's final run also started from larger moments, whose state is taken, with no further relaxation, if it's over 3 meV lower. Another magnetic order may be lower still.", "tests": "Our sums gave free electrons' exact conductance within 1% in one, two and three dimensions, but they can miscount at a node or a small gap, usually upwards, unless the mesh there is very fine. Several metals' bulk conductances are within about 1% of those that a second code, our DFT code, gave by another method, and CoSi's and CuAl2's within 3%. A finer mesh moved most tested bulks' by at most about 1%. In seven films, of Cu, Ru, Mo, NiAl, MoP, CoSi and NbAs, a cutoff of 600 eV, 5 Å more vacuum, denser k-points or a finer mesh for the bands moved r²SCAN's conductance by at most 1.1%, its excess energy by 0.4% and its work function by 0.03 eV (0.7%). ", "lab_check": "The conductance hasn't been checked against measurements. The work functions missed our check, on 24 clean faces of ten elements, in films of 1.5 nm or more, against Derry, Kern and Worth's recommended values (as arXiv:1902.07811 quotes them). On average r²SCAN's were 0.28 eV (5.9%) off, PBEsol's 0.20 eV (4.2%) and RPBE's 0.41 eV (8.7%), mostly too low, where our mark was 5%. Their changes between faces were 38 to 43% off, against a mark of 35%, though about 89% had the right sign.", "results": {"PBEsol": {"ballistic_conductance_along": {"[10-1]": {"in_quanta_of_2e2_over_h_per_nm_of_width": 46.0, "per_area_of_the_cross_section_per_fOhm_m2": 1.62, "the_bulk's_per_fOhm_m2": 1.9, "over_the_bulk's": 0.851, "quanta_with_the_chemical_potential_shifted_by_eV": {"-0.2": 45.8, "-0.1": 45.6, "+0.1": 47.5, "+0.2": 42.8}, "percent_in_the_up_spin": 32, "conductivity_over_the_bulk's_if_all_states_had_one_lifetime": 0.802}, "[1-21]": {"in_quanta_of_2e2_over_h_per_nm_of_width": 44.0, "per_area_of_the_cross_section_per_fOhm_m2": 1.55, "the_bulk's_per_fOhm_m2": 1.9, "over_the_bulk's": 0.818, "quanta_with_the_chemical_potential_shifted_by_eV": {"-0.2": 43.9, "-0.1": 43.7, "+0.1": 45.6, "+0.2": 40.5}, "percent_in_the_up_spin": 31, "conductivity_over_the_bulk's_if_all_states_had_one_lifetime": 0.802}}, "density_of_states_at_the_chemical_potential_per_eV_and_atom_of_the_conductor": 1.71, "the_bulk's_density_of_states": 1.67, "work_function_eV": 5.22, "excess_energy_eV_per_atom": 0.135, "excess_energy_per_nominal_surface_J_m2": 2.3, "moments_in_the_atoms'_spheres_muB": {"least": 0.61, "most": 0.66, "sum": 6.96}}, "r²SCAN": {"lengths_scaled_by": 1.0049, "ballistic_conductance_along": {"[10-1]": {"in_quanta_of_2e2_over_h_per_nm_of_width": 43.4, "per_area_of_the_cross_section_per_fOhm_m2": 1.52, "the_bulk's_per_fOhm_m2": 1.7, "over_the_bulk's": 0.896, "quanta_with_the_chemical_potential_shifted_by_eV": {"-0.2": 41.0, "-0.1": 42.1, "+0.1": 44.5, "+0.2": 44.0}, "percent_in_the_up_spin": 37, "conductivity_over_the_bulk's_if_all_states_had_one_lifetime": 0.894}, "[1-21]": {"in_quanta_of_2e2_over_h_per_nm_of_width": 40.8, "per_area_of_the_cross_section_per_fOhm_m2": 1.43, "the_bulk's_per_fOhm_m2": 1.68, "over_the_bulk's": 0.853, "quanta_with_the_chemical_potential_shifted_by_eV": {"-0.2": 38.6, "-0.1": 39.5, "+0.1": 42.0, "+0.2": 41.7}, "percent_in_the_up_spin": 36, "conductivity_over_the_bulk's_if_all_states_had_one_lifetime": 0.894}}, "density_of_states_at_the_chemical_potential_per_eV_and_atom_of_the_conductor": 1.12, "the_bulk's_density_of_states": 1.2, "work_function_eV": 4.86, "excess_energy_eV_per_atom": 0.125, "excess_energy_per_nominal_surface_J_m2": 2.11, "moments_in_the_atoms'_spheres_muB": {"least": 0.72, "most": 0.8, "sum": 8.32}}, "RPBE": {"lengths_scaled_by": 1.026, "ballistic_conductance_along": {"[10-1]": {"in_quanta_of_2e2_over_h_per_nm_of_width": 44.4, "per_area_of_the_cross_section_per_fOhm_m2": 1.53, "the_bulk's_per_fOhm_m2": 1.74, "over_the_bulk's": 0.875, "quanta_with_the_chemical_potential_shifted_by_eV": {"-0.2": 44.3, "-0.1": 44.2, "+0.1": 45.9, "+0.2": 41.3}, "percent_in_the_up_spin": 33, "conductivity_over_the_bulk's_if_all_states_had_one_lifetime": 0.838}, "[1-21]": {"in_quanta_of_2e2_over_h_per_nm_of_width": 42.3, "per_area_of_the_cross_section_per_fOhm_m2": 1.45, "the_bulk's_per_fOhm_m2": 1.73, "over_the_bulk's": 0.838, "quanta_with_the_chemical_potential_shifted_by_eV": {"-0.2": 42.3, "-0.1": 42.2, "+0.1": 43.9, "+0.2": 39.0}, "percent_in_the_up_spin": 32, "conductivity_over_the_bulk's_if_all_states_had_one_lifetime": 0.838}}, "density_of_states_at_the_chemical_potential_per_eV_and_atom_of_the_conductor": 1.75, "the_bulk's_density_of_states": 1.73, "work_function_eV": 4.82, "excess_energy_eV_per_atom": 0.104, "excess_energy_per_nominal_surface_J_m2": 1.68, "moments_in_the_atoms'_spheres_muB": {"least": 0.66, "most": 0.71, "sum": 7.47}}}, "agreement_on_the_conductance_per_area": {"[10-1]": {"range_across_methods_as_percent_of_their_mean": 6, "it_is": "below the bulk's in every method"}, "[1-21]": {"range_across_methods_as_percent_of_their_mean": 8, "it_is": "below the bulk's in every method"}}, "inside_the_film": {"about": "In PBEsol. The shares of the conductance along [10-1] weigh each state by its projections on the atoms' spheres, which favour d orbitals.", "layers": 11, "spacings_of_the_top_layers_in_the_bulk_and_here_A": [[1.999, 1.974], [1.999, 1.997], [1.999, 2.001]], "percent_of_the_conductance_by_layer_from_the_top": [["Ni", 9.6], ["Ni", 8.8], ["Ni", 8.5], ["Ni", 9.1], ["Ni", 9.4], ["Ni", 9.2], ["Ni", 9.4], ["Ni", 9.1], ["Ni", 8.5], ["Ni", 8.8], ["Ni", 9.6]]}, "structure_in_PBEsol": {"repeat_A": [[2.4478, 0.0, 0.0], [1.2239, 2.1198, 0.0]], "currents'_directions": {"[10-1]": [1.0, 0.0, 0.0], "[1-21]": [0.0, -1.0, 0.0]}, "atoms_A": [["Ni", 1.224, 0.707, 7.526], ["Ni", 0.0, 0.0, 9.5], ["Ni", 2.448, 1.413, 11.497], ["Ni", 1.224, 0.707, 13.498], ["Ni", 0.0, 0.0, 15.499], ["Ni", 2.448, 1.413, 17.5], ["Ni", 1.224, 0.707, 19.501], ["Ni", 0.0, 0.0, 21.502], ["Ni", 2.448, 1.413, 23.503], ["Ni", 1.224, 0.707, 25.5], ["Ni", 0.0, 0.0, 27.474]], "their_moments_muB": [0.67, 0.66, 0.63, 0.62, 0.62, 0.62, 0.62, 0.62, 0.63, 0.66, 0.67]}, "run_times": ["PBEsol relaxation of a bulk crystal, in VASP, 2 runs (1 atoms): 11 to 24 s each on 16 vCPUs (AMD EPYC, Intel Xeon).", "PBEsol bands of a bulk crystal, in VASP (1 atoms): 44 s on 16 vCPUs (AMD EPYC).", "r²SCAN relaxation of a bulk crystal, in VASP, 2 runs (1 atoms): 54 to 55 s each on 16 vCPUs (AMD EPYC, Intel Xeon).", "r²SCAN bands of a bulk crystal, in VASP (1 atoms): 229 s on 16 vCPUs (AMD EPYC).", "RPBE relaxation of a bulk crystal, in VASP, 2 runs (1 atoms): 16 to 18 s each on 16 vCPUs (AMD EPYC, Intel Xeon).", "RPBE bands of a bulk crystal, in VASP (1 atoms): 101 s on 16 vCPUs (AMD EPYC).", "PBEsol relaxation of a film, in VASP, 3 runs (11 atoms): 240 to 1,626 s each on 16 vCPUs (AMD EPYC, Intel Xeon).", "PBEsol single point of a film, in VASP, 3 runs (11 atoms): 214 to 330 s each on 16 vCPUs (AMD EPYC, Intel Xeon).", "PBEsol bands of a film, in VASP (11 atoms): 5,479 s on 16 vCPUs (Intel Xeon).", "PBEsol single point of a bulk crystal, in VASP (1 atoms): 68 s on 16 vCPUs (AMD EPYC).", "r²SCAN bands of a film, in VASP (11 atoms): 9,949 s on 16 vCPUs (AMD EPYC).", "r²SCAN single point of a film, in VASP (11 atoms): 1,903 s on 16 vCPUs (Intel Xeon).", "r²SCAN single point of a bulk crystal, in VASP (1 atoms): 268 s on 16 vCPUs (AMD EPYC).", "RPBE bands of a film, in VASP (11 atoms): 4,413 s on 16 vCPUs (AMD EPYC).", "RPBE single point of a film, in VASP (11 atoms): 470 s on 16 vCPUs (AMD EPYC).", "RPBE single point of a bulk crystal, in VASP (1 atoms): 100 s on 16 vCPUs (AMD EPYC)."]}